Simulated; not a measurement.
{"formula": "CdSb2S3Br2", "space_group": "C2/m", "property": "refractive index and optical absorption", "method": {"name": "r²SCAN+rVV10 by independent particles, moved to HSE06's gap, without excitons, local fields, phonons or spin–orbit coupling", "program": "dft", "known_error": "In our tests on 54 crystals with direct gaps over 1.2 eV, it missed the refractive index measured below the gap by 3% on average, while Abbe numbers were about a quarter too high, and absorption near the edge was often only half the measured."}, "notes": ["Local fields would lower the index and the absorption most for light polarised perpendicular to its layers. In our tests on four layered semiconductors, that index less the one within the layers was 0.2 to 0.6 too high, so a large birefringence may be half the real one, and a small one many times too small or of the wrong sign. If p, d or f levels of Sb form a band edge, spin–orbit coupling mixes them, which can brighten a weak or forbidden transition, though not one that parity forbids, and can shrink the spread between polarisations.", "The onsets share the error of HSE06's gap. In our tests on 150 semiconductors to which it gave 1 to 4 eV, HSE06 missed the measured gap by 0.3 eV on average, and was up to about 1 eV too narrow in ionic ones.", "Coordinates of k are in the reciprocal axes of the conventional cell.", "The remaining notes are on the crystal's structure and ground state.", "The gap in r²SCAN+rVV10 is typically 20 to 30% too narrow, by our tests."], "caution": "Some of these results are doubtful; see the notes after them.", "structure": {"cell": {"a": 20.582, "b": 3.902, "c": 12.102, "beta": 119.48}, "sites": [["Cd", "4i", 0.1477, 0, 0.4405], ["Sb", "4i", 0.2058, 0, 0.0905], ["Sb", "4i", 0.452, 0, 0.212], ["S", "4i", 0.0332, 0, 0.2111], ["S", "4i", 0.1824, 0, 0.871], ["S", "4i", 0.3961, 0, 0.9778], ["Br", "4i", 0.289, 0, 0.6528], ["Br", "4i", 0.3985, 0, 0.4586]], "relaxed_in": "r²SCAN+rVV10", "starting_structure": "a calculated one from the Open Quantum Materials Database"}, "values": {"refractive_index_at_long_wavelengths": 2.78, "electronic_permittivity": 7.71, "refractive_index_at_589_nm": 3.16, "refractive_index_at_589_nm_by_polarisation": {"at 9° from c": 2.65, "nearly perpendicular to the bc plane": 3.37, "along b": 3.41}, "birefringence_at_long_wavelengths": 0.488, "birefringence_at_589_nm": 0.759, "abbe_number": null, "onset_of_direct_absorption_at_1_per_μm_eV": 2.22, "onset_above_band_gap_eV": 0.08, "onset_of_direct_absorption_at_10_per_μm_eV": 2.86, "direct_absorption_at_589_nm_per_μm": 0, "efficiency_of_an_ideal_solar_cell_0.5_μm_thick_by_direct_absorption_percent": 16.7}, "ground_state": {"method": "r²SCAN+rVV10", "program": "dft", "energy_above_hull_meV_per_atom": 6, "magnetic_order": "none"}, "notes_on_the_results": {"notes": ["Every transition is moved up by 0.43 eV, which makes the least direct gap 2.20 eV, as in HSE06. The band gap in HSE06 is 2.14 eV, and without phonons nothing is absorbed between the two.", "The transition across r²SCAN+rVV10's least direct gap, at a point near k = (0.58, 0, 0.2), is weak: its Kane energy 2|p|²/m is 0.71 eV, as a mean over polarisations. The first transition at that point whose mean Kane energy is 1 eV or more lies 0.50 eV higher.", "Some polarisation reaches 1 per μm at 2.20 eV, and at 2.61 eV all of them do, a spread of 0.42 eV. The first polarisation lies at 9° from a and the last at 17° from c, 87° apart.", "Up to 9 eV, the mean ε₂, smoothed by 0.1 eV, has peaks of 14 at 3.6 eV and 13 at 4.2 eV.", "The mean index rises by 0.4011 from 656 to 486 nm, for an Abbe number of 5.4, which doesn't count, since the crystal absorbs at or near those wavelengths.", "Sunlight (AM1.5G) offers 11.7 mA/cm² above the band gap of 2.14 eV, of which a film 500 nm thick on a mirror, with no reflection at its front, absorbs 9.9 by direct transitions. With only the radiative loss of a perfect absorber with that gap, a film's efficiency would be 16.7%.", "Spin–orbit coupling, which is left out, narrows the least direct gap by 0.05 eV, and may move the onsets by as much."]}, "run_times": {"this_property": ["HSE06 single point with band energies (16 atoms, 24 k-points, bands at 2 k-points): 54 s on 16 vCPUs (Intel Xeon).", "r²SCAN+rVV10 single point with independent-particle optics (16 atoms, 48 k-points, 159 bands, k·p interpolation between the k-points): 2.5 min on 4 vCPUs (Intel Xeon).", "r²SCAN+rVV10 single point with independent-particle optics (16 atoms, 48 k-points, 1 k-point for the optics, 29 empty bands): 86 s on 4 vCPUs (Intel Xeon).", "Together these used 30 vCPU-minutes."]}}